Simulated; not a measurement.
{"property": "capture of carriers at a defect's level", "host": "monoclinic HfO₂", "formula": "HfO2", "space_group": "P2_1/c", "defect": "Sn on a site of Hf next to an interstitial N", "symbol": "Sn_Hf–N_i", "level": "(+3/+2)", "method": "Every value is calculated by DFT, and not measured, in our plane-wave PAW DFT code. Each is under its method's name: the screened hybrid HSE06; DD-r²SCAN, which is r²SCAN with a share of 1/ε∞ = 0.22 of unscreened exact exchange; the middle-range hybrid HISS; or plain r²SCAN, whose gap is too narrow. The cell has 144 sites, on r²SCAN's lattice, with one mean-value k-point and smooth cutoffs centred on 510 eV (HSE06 and HISS) and 540 eV (DD-r²SCAN and r²SCAN). Each charge's start came from a search of many sites, shapes and spins in r²SCAN and HSE06, on an earlier build. HSE06 relaxed those starts. To find two states that a downhill path joins, one charge's structure is then given the other charge and relaxed. Each method relaxed both states at those spins, and followed each along the line through the minima, with closed shells kept unpolarised. Lower electronic states were searched for at both minima's structures, and not at the other points. The points take a looser SCF tolerance than the default, which moved a test's energy by under 0.2 meV. Where the carrier leaves its orbital on the defect, the difference of the two curves is extended as a straight line. Levels have Kumagai and Oba's correction (Phys. Rev. B 89, 195205), and count from that method's own band edges. The ions beyond the cell are added, as a second vibration that a point charge displaces, to the relaxation energies, Huang–Rhys factors, light, barriers and cross-sections. Cross-sections follow Alkauskas, Yan and Van de Walle (Phys. Rev. B 90, 075202), on each method's anharmonic curves. All take HSE06's electron–phonon coupling with the bands within 26 meV of the edge, uncorrected for the cell's charge, and a point charge's Sommerfeld factor at HSE06's harmonic mean mass. That analysis is by our own code. There is no spin–orbit coupling, dispersion term, vibrational entropy or narrowing of the gap by vibrations.", "lab_check": {"result": "This kind missed most of the marks that were set before it was compared with measurements. Only its levels passed. The figures are HSE06's, mostly for Si, Ge and GaN, and no gate oxide or silicon nitride was checked.", "levels": "Passed in HSE06 and DD-r²SCAN, and missed in the other two. 55 of 57 were found, and missed by 0.13 eV on average (10% of the gap), and by up to 0.67. DD-r²SCAN's missed by 0.13, HISS's by 0.18 and r²SCAN's by 0.28. Differences within a host missed by 0.14 eV, which is 90% of their mean size, though those over 0.2 eV had the right sign in 93% of pairs. The only three in oxides (Ga₂O₃ and ZnO) were all about 0.4 eV too shallow (34 to 71% of their depth). HSE06's gaps of GaN and AlN are 8% too narrow, and the other hybrids' 5 to 16% too wide. Oxides' gaps may be further off.", "relaxation_energies": "Missed. 20 were too large by 0.17 eV on average (53% of the measured mean), as an offset and not a factor, and the other hybrids' were larger still. In GaN about 0.07 eV of that comes from how the measured ones are defined. Changes within a host were good to 28%, and those over 0.1 eV had the right sign in 96% of pairs. Ten phonon energies were 37% too low, largely as they leave out the ions beyond the cell.", "light": "Missed. All 16 energies were too low, by 0.45 eV on average (17%; DD-r²SCAN's missed by 12% and HISS's by 11%) and by up to 1.3 in ZnO, though changes over 0.2 eV within a host all had the right sign. Ten widths in GaN were within 11% on average, but their order was unreliable.", "cross_sections": "Missed badly. 30 of 44 got a value. The 16 that release under three times their relaxation energy were off by a median factor of 10, and by up to 10⁵. The other 14 were off by a median factor of about 6,000, and by up to 10¹⁰ or more, nearly all too low, as were all 7 at attractive centres.", "barriers": "Missed. The cross-sections' own had a value for only 11, which missed by 0.02 eV on average, or as much as their size. Of the 16 classical barriers on the curves, 8 were under 0.1 eV, and the rest were 0.12 to 2.3 eV. So a high barrier or a small cross-section here doesn't show that the real capture is slow."}, "known_error": "A random sample, of 69 levels of 25 defects, was repeated in HSE06 in a cell about twice as large, at one k-point. In gaps over 2 eV the levels moved by 0.3% of the gap on average, the relaxation energies by 1.5% of their mean and the barriers by 5% of theirs. In narrower gaps those were 1.3%, 7% and 27%, the last mostly in a few cases. Cross-sections typically moved under twofold, but at worst by over 10⁵ (in Ge). By the later, fuller set of those repeats, about one in nine distances between the minima, and one in seven Huang–Rhys factors, moved by 10% or more. Searching 26 crossings in all coordinates changed their barriers by about 20% of their mean, and lowered 5 by over 0.1 eV. In a small cell, VASP's HSE06 repeated 172 sums of the two relaxation energies to 0.3% of their mean in the wider gaps, and to 0.5% in the narrower. In one more it ended in another electronic state, and was 55% higher. A barrier that rests on an extended curve is rough. Searching 61 defects again, with three times the random moves, found a lower state at 7 of their 183 stable charges (4%).", "definitions": "Q is the mass-weighted distance along the straight line from the higher charge's minimum (x = 0) to the lower's (x = 1). A charge's relaxation energy is its energy at the other's structure above its own minimum. Its phonon energy is from the cell's curvature along Q about that minimum, and its Huang–Rhys factor counts the phonons in its relaxation. A barrier on the curves is the least classical energy at which the two states meet, with the carrier at its band's edge. Tunnelling or a crossing off the line can make a real activation energy far lower, and a repulsive centre's field adds to it. Marcus's is (released − λ)²/4λ, for the mean relaxation energy λ, where the two are within twofold. A capture is inverted if it releases more than the final charge's relaxation energy. Light's energies are vertical ones, between the level and that band's edge. They're given where they lie in the gap and both charges keep the carrier on the defect, and don't show that it glows. A width is at half height, for a Gaussian. It takes one vibration along the line for all those in the cell, and so is narrower than they would give wherever soft and stiff ones both take part. A cross-section is for direct capture by many phonons alone, into one final structure, and is the coefficient over √(3kT/m), with the density-of-states mass. It leaves out capture through excited or hydrogen-like states, other vibrations, Auger capture and light, so a real one can be far larger. The carrier is taken to be in its band, though many oxides trap holes by themselves. A host's atom between the sites, with an empty site beside it, has sometimes just swung aside by about 1 Å, with its bonds whole. A small v is a vacancy.", "notes_with_values_in_HSE06_unless_they_name_another_method": ["In this host HSE06 traps a hole with no defect, about 0.11 eV from its band's edge. So a defect binds one only by as much as its level is deeper than that.", "Some of these results are doubtful; see the notes after them."], "band_gap_eV": {"HSE06": 5.72, "DD-r²SCAN": 6.58, "HISS": 6.58, "r²SCAN": 4.59}, "level_above_valence_band_eV": {"HSE06": 1.06, "DD-r²SCAN": 1.32, "HISS": 1.42, "r²SCAN": 0.34}, "distance_between_the_minima_u½Å": {"HSE06": 2.66, "DD-r²SCAN": 2.66, "HISS": 2.69, "r²SCAN": 2.48}, "longest_move_of_an_atom_Å": {"HSE06": 0.15, "DD-r²SCAN": 0.15, "HISS": 0.14, "r²SCAN": 0.16}, "part_of_each_relaxation_energy_from_ions_beyond_the_cell_eV": 0.28, "states": [{"charge": 3, "net_spin_μB": 0, "structure_in_HSE06": "One N lies between the sites, with 2 O at 1.23 to 1.26 Å and 2 Hf at 2.46 to 2.67 Å. One Sn lies on a 7-fold site of Hf, with 6 O at 2.01 to 2.23 Å. Those two atoms are 3.36 Å apart.", "relaxation_energy_eV": {"HSE06": 1.28, "DD-r²SCAN": 1.34, "HISS": 1.45, "r²SCAN": 0.99}, "phonon_energy_meV": {"HSE06": 36, "DD-r²SCAN": 38, "HISS": 39, "r²SCAN": 35}, "Huang_Rhys_factor": {"HSE06": 31.0, "DD-r²SCAN": 31.0, "HISS": 34.0, "r²SCAN": 24.0}}, {"charge": 2, "net_spin_μB": 1, "structure_in_HSE06": "One N lies between the sites, with 2 O at 1.33 to 1.36 Å and 4 Hf at 2.38 to 2.93 Å. One Sn lies on a 7-fold site of Hf, with 7 O at 2.02 to 2.51 Å. Those two atoms are 3.29 Å apart.", "relaxation_energy_eV": {"HSE06": 1.39, "DD-r²SCAN": 1.45, "HISS": 1.52, "r²SCAN": 1.21}, "phonon_energy_meV": {"HSE06": 35, "DD-r²SCAN": 36, "HISS": 37, "r²SCAN": 35}, "Huang_Rhys_factor": {"HSE06": 35.0, "DD-r²SCAN": 36.0, "HISS": 37.0, "r²SCAN": 30.0}}], "electron_capture": {"reaction": "Sn_Hf–N_i(+3) + e⁻ → Sn_Hf–N_i(+2)", "centre": "attractive", "energy_released_eV": {"HSE06": 4.66, "DD-r²SCAN": 5.26, "HISS": 5.15, "r²SCAN": 4.25}, "barrier_rests_on_an_extended_curve_in": "HSE06, DD-r²SCAN and HISS", "barrier_on_the_curves_eV": {"DD-r²SCAN": "over 2.5"}, "Marcus's_barrier_eV": {"HSE06": 2.08, "DD-r²SCAN": "over 2.5", "HISS": 2.26, "r²SCAN": 2.24}, "emitted_light_eV": {"HSE06": 3.27, "DD-r²SCAN": 3.81, "HISS": 3.63, "r²SCAN": 3.03}, "its_width_at_0_K_eV": {"HSE06": 0.6, "DD-r²SCAN": 0.62, "HISS": 0.63, "r²SCAN": 0.57}, "doubts_on_the_cross_section": "In HSE06 the capture releases over three times its relaxation energy, where one vibration gives far too little, and other routes usually take over. An attractive centre often captures much faster through its hydrogen-like states.", "direct_multiphonon_cross_section_at_300_K_cm²": {"HSE06": "under 1e-24", "DD-r²SCAN": "under 1e-24", "HISS": "under 1e-24", "r²SCAN": "under 1e-24"}, "in_HSE06": {"coupling_eV_per_u½Å": 0.017, "coupling_taken_at": "Sn_Hf–N_i(+2)", "Sommerfeld_factor_at_300_K": 31.0}}, "hole_capture": {"reaction": "Sn_Hf–N_i(+2) + h⁺ → Sn_Hf–N_i(+3)", "centre": "repulsive", "energy_released_eV": {"HSE06": 1.06, "DD-r²SCAN": 1.32, "HISS": 1.42, "r²SCAN": 0.34}, "barrier_on_the_curves_eV": {"HSE06": 0.01, "DD-r²SCAN": 0.0, "HISS": 0.0}, "Marcus's_barrier_eV": {"HSE06": 0.01, "DD-r²SCAN": 0.0, "HISS": 0.0, "r²SCAN": 0.13}, "absorbed_light_that_frees_the_carrier_eV": {"HSE06": 2.45, "DD-r²SCAN": 2.77, "HISS": 2.94, "r²SCAN": 1.55}, "doubts_on_the_cross_section": "A point charge overstates the repulsion of so heavy or weakly screened a carrier.", "direct_multiphonon_cross_section_at_300_K_cm²": {"HSE06": 1.1e-20, "DD-r²SCAN": 1.6e-20, "HISS": 1.6e-20, "r²SCAN": 1.1e-22}, "its_range_among_the_hybrids_in_decades": 0.2, "in_HSE06": {"coupling_eV_per_u½Å": 0.0098, "coupling_taken_at": "Sn_Hf–N_i(+3)", "Sommerfeld_factor_at_300_K": 6.9e-06, "coefficient_at_300_K_cm³_per_s": 7.2e-14, "cross_section_cm²": {"150 K": 3.3e-22, "450 K": 5.3e-20}, "its_activation_energy_near_300_K_eV": 0.11}}, "agreement_between_methods": {"the_level_lies": {"in the gap's lower half": "HSE06, DD-r²SCAN, HISS and r²SCAN"}, "the_lower_barrier_on_the_curves_is": {"the hole's": "HSE06, DD-r²SCAN, HISS and r²SCAN"}, "the_electron's_capture_is": {"inverted": "HSE06, DD-r²SCAN, HISS and r²SCAN"}, "the_hole's_capture_is": {"not inverted": "HSE06, DD-r²SCAN, HISS and r²SCAN"}, "range_of_λ_among_the_hybrids_as_percent_of_its_mean": 11}, "atoms_in_HSE06": {"orbital_that_takes_the_carrier": "By Löwdin's projections at x = 0.5 and one k-point, which can make like atoms differ, it has 51% on N1 (mostly p), 19% on O1 (mostly p) and 14% on O2 (mostly p), and 1% on the half of the atoms that is furthest from the defect.", "bonds_and_near_distances_that_change_most_Å_from_+3_to_+2": ["O1–Sn1 2.716 → 2.507", "O2–Hf3 2.386 → 2.262", "O1–N1 1.232 → 1.332", "O2–N1 1.261 → 1.357", "Hf2–O1 2.283 → 2.191", "Hf1–N1 2.464 → 2.382"], "columns": "atom | place at x = 0, in Å from the defect's middle | move to x = 1, in Å | moments at x = 0 and 1, in μB | Bader charges likewise", "nearest_atoms": ["N1 | 0.23 0.16 1.66 | -0.03 -0.01 0.01 | 0.00 0.58 | 0.58 0.21", "Sn1 | -0.23 -0.16 -1.66 | 0.01 0.00 0.07 | 0.00 0.01 | 2.59 2.60", "O1 | 0.57 -0.73 0.88 | -0.02 0.00 -0.15 | 0.00 0.17 | -0.69 -0.86", "O2 | 0.86 1.23 1.43 | -0.02 0.09 -0.02 | 0.00 0.12 | -0.75 -0.89", "O3 | -0.88 1.22 -2.96 | 0.00 -0.02 0.02 | 0.00 0.00 | -1.37 -1.37", "O4 | 0.94 -1.71 -2.18 | -0.02 -0.01 0.02 | 0.00 0.00 | -1.34 -1.34", "O5 | 1.50 0.81 -1.09 | 0.02 0.02 -0.05 | 0.00 0.00 | -1.33 -1.34", "O6 | -1.51 -1.35 -0.52 | -0.09 0.00 -0.03 | 0.00 0.01 | -1.37 -1.38", "O7 | -1.38 -1.29 -3.18 | -0.01 -0.01 -0.01 | 0.00 0.00 | -1.39 -1.39", "O8 | -1.26 1.31 -0.32 | -0.03 0.00 -0.01 | 0.00 0.00 | -1.39 -1.38", "O9 | -1.80 1.29 2.29 | -0.03 0.01 0.01 | 0.00 0.02 | -1.39 -1.39", "Hf1 | -1.08 -0.24 3.71 | 0.04 0.01 -0.05 | 0.00 0.00 | 2.78 2.78", "O10 | 0.64 0.87 4.00 | -0.01 0.03 0.03 | 0.00 0.01 | -1.34 -1.34", "O11 | 0.01 -1.89 3.09 | -0.01 -0.03 -0.01 | 0.00 0.01 | -1.35 -1.35", "Hf2 | 2.64 0.15 0.52 | -0.09 0.00 0.06 | 0.00 0.01 | 2.72 2.74", "Hf3 | -0.83 2.88 1.07 | 0.04 -0.03 0.00 | 0.00 0.01 | 2.74 2.75"]}, "curves_in_HSE06": {"columns": "x | Q in u½Å | the cell's energy in eV above its own minimum, of Sn_Hf–N_i(+3) | of Sn_Hf–N_i(+2). Brackets mark a point that the curve leaves out, as one charge's electrons are changing their state there or before it, and a dash one that wasn't obtained.", "points": ["-1.43 | -3.81 | 2.610 | (6.434)", "-1.07 | -2.84 | 1.411 | 4.799", "-0.71 | -1.90 | 0.612 | 3.307", "-0.36 | -0.96 | 0.151 | 2.067", "0.00 | 0.00 | 0.000 | 1.103", "0.25 | 0.67 | 0.068 | 0.614", "0.50 | 1.33 | 0.265 | 0.270", "0.75 | 2.00 | 0.578 | 0.067", "1.00 | 2.66 | 0.992 | 0.000", "1.36 | 3.62 | 1.729 | 0.136", "1.76 | 4.68 | (2.637) | 0.594", "2.17 | 5.79 | (3.588) | 1.393", "2.62 | 6.97 | – | 2.590"]}, "host_crystal": {"primitive_cell_Å": ["5.1136 0.0000 -0.0068", "0.0000 5.1816 0.0000", "-0.8647 0.0000 5.2237"], "supercell_matrix": [[-1, 2, -1], [1, 2, 1], [2, -1, -1]], "nearest_image_Å": 12.4, "means_over_directions_in_r²SCAN": {"optical_permittivity": 4.55, "static_permittivity": 17.6, "mean_longitudinal_optical_phonon_meV": 83}, "masses_of_one_band_and_valley_in_HSE06": {"electron": {"density_of_states": 1.6, "harmonic_mean": 1.3}, "hole": {"density_of_states": 3.1, "harmonic_mean": 2.7}}}, "notes_on_the_results": {"notes_with_values_in_HSE06_unless_they_name_another_method": ["This Sn_Hf–N_i(+3) lies 0.19 eV above the lowest that was found at that charge, and so is metastable. The level between the two charges' lowest states is at 1.25 eV from the valence band's edge.", "At the other charge's structure Sn_Hf–N_i(+3) has a lower electronic state than the one whose values are given: by 0.06 eV in r²SCAN (net spin 0 μB)."]}, "run_times": ["HSE06 relaxation and search for lower electronic states in our DFT code, 4 runs (145 atoms): 29 to 43 s each on one H100.", "HSE06 in our DFT code: both charges' relaxations, the points of both curves, and the searches for lower electronic states (145 atoms): 262 s on one H100.", "HSE06 relaxation of the perfect supercell, and band edges in the primitive cell, in our DFT code (144 atoms): 19 s on one H200.", "HSE06 electron–phonon couplings with the band edges in our DFT code (145 atoms): 155 s on one H100.", "DD-r²SCAN in our DFT code: both charges' relaxations, the points of both curves, and the searches for lower electronic states (145 atoms): 283 s on one H100.", "DD-r²SCAN relaxation of the perfect supercell, and band edges in the primitive cell, in our DFT code (144 atoms): 17 s on one H200.", "HISS in our DFT code: both charges' relaxations, the points of both curves, and the searches for lower electronic states (145 atoms): 311 s on one H100.", "HISS relaxation of the perfect supercell, and band edges in the primitive cell, in our DFT code (144 atoms): 49 s on one H200.", "r²SCAN in our DFT code: both charges' relaxations, the points of both curves, and the searches for lower electronic states (145 atoms): 1,750 s on 32 vCPUs (AMD EPYC 9755).", "r²SCAN relaxation of the perfect supercell, and band edges in the primitive cell, in our DFT code (144 atoms): 20 s on 32 vCPUs (AMD EPYC)."]}